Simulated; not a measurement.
{"case": "La in place of Ti at the interface of C49-TiSi₂(010) on Si(001)", "method": "The results below are calculated by density functional theory, and not measured. Each follows the name of its functional. The learned potential PET-MAD relaxed 170 starting structures. From its lowest and undistorted sites, r²SCAN in our DFT code (PAW, 500 eV, Gaussian smearing of 0.1 eV) relaxed 12 to 0.02 eV/Å on a shifted 3×3 k-mesh, and gave the listed sites' values on 6×6. The slab has a dipole correction. Its two ends are held, at the distance that PET-MAD's relaxation or else the clean cell gave, unless r²SCAN's stress across it was over 0.3 GPa and so reset that. HSE06, also in our DFT code, ran on the whole cell at r²SCAN's structures. Its value is its difference from r²SCAN on 4×4, added to r²SCAN's. Taking that on 3×3 instead moves the energies and shifts that are given by up to 0.02 eV. For 2 of HSE06's sites our DFT code warned that a state with a gap or unpaired electrons might lie lower, which wasn't pursued. Band edges are the bulk crystal's in the same functional, placed in the cell by the potential at its atoms. For the lower density, only each region's lowest site, and any undistorted rival of a distorted one, were relaxed again by r²SCAN in a wider cell, with spin where they had it and values on 3×3. The meshes leave a change of under about 0.03 eV between the densities unresolved. A site has spin only where a moment is given. Nothing has spin–orbit coupling.", "check_against_measurements": "This method failed its check against measurements: r²SCAN missed 14 segregation and partition energies at silicides and germanides by 0.46 eV (root mean square), against 0.28 eV for guessing zero, though nearly all of those rest on one study each and about half weren't at equilibrium. Its shifts at the lowest site missed 22 measured changes in the effective barrier, mostly at unknown densities of dopant, by 0.26 eV, against 0.29 eV for guessing no change, and had the right sign for only 11 of the 15 that were 0.1 eV or more. No measurement tested the segregation energy from the semiconductor's interior, which site is lowest, the barriers themselves, or any value in HSE06 or at the lower density.", "numerical_checks": "In 24 cases at contacts, r²SCAN single points in VASP came within 0.08 eV of our DFT code's for one segregation energy each and any shift, and a finer k-mesh moved those by up to 0.04 eV. A longer search found no lower site for that energy but for a form of Se in Si that only a dense sheet can take. A slab thinner by a fifth moved four dopants' energies at one contact by up to 0.07 eV from the semiconductor's interior and 0.13 eV from the metal's.", "limits": "This is one ordered interface at 0 K, with one dopant atom in each cell. It has no steps, dislocations, vacancies, clusters or second phases, which can dominate a real sample, and nothing tests whether so much of the dopant would dissolve.", "interface": "Calculated figures here are r²SCAN's, unless another method is named. C49-TiSi₂ (space group Cmcm, with a = 3.53, b = 13.52 and c = 3.57 Å before straining) is laid with its (010) face on Si(001), and its [0 0 1] direction along the semiconductor's [1 3 0]. The semiconductor has r²SCAN's own lattice, and the contact is strained to fit it, by −3.4% along that direction and −2.4% across it. That leaves it under a mean compression of 8.3 GPa, which a relaxed film lacks. That stress raises a dopant's energy inside the contact by about 0.26 eV for each 5 Å³ that it adds, and does the opposite for one that shrinks the crystal. This orientation was picked because it fits a small cell, and needn't be the one in which a real film grows. The Si ends in a plane of 4 Si, with 1 bond between those atoms. The next plane has 5 Si, and the one over it 5 Ti. The bonds from the semiconductor to the contact, up to 1.2 times the sum of the covalent radii, are 6 Si–Si of 2.36 to 2.56 Å and 4 Si–Ti of 2.67 to 2.79 Å. The slab has 29 Å of the semiconductor under 17 Å of the contact. The contact's far face is held on the strained crystal's sites, and is bare. Hydrogen closes every bond of the semiconductor's far face. The learned potential PET-MAD searched over where each crystal ends and how the two lie, with single atoms of Ti and Si added or removed, and r²SCAN relaxed 10 of its lowest structures. The lowest of those was taken. Short anneals with that potential then found no lower arrangement of the same atoms, and in r²SCAN another is only 0.10 eV higher. The search may have missed a lower structure, and kept only abrupt ones, so any mixing or further reaction of the two crystals is left out. The structure wasn't compared with a measured one.", "definitions": "The segregation energy is that of the cell with La on the lowest site found at the interface, less that with it on the lowest found in one side's interior, both in place of Ti. It is negative where the dopant prefers the interface, which reaches from about 2.9 Å under the boundary to 4.7 Å over it. The boundary is the height at which Si, below, meets C49-TiSi₂. The energies in sites count from that lowest site at the interface. Every cell is neutral and has one dopant, so in an interior too the dopants form a sheet. Its carriers can pass to the other side, 1 to 2 nm away, so that reference isn't a bulk crystal's at a set Fermi level. The shift is the doped cell's barrier for electrons less the clean cell's, from the electrostatic potential at the deep atoms of each side, so that it includes any band bending in the first 1 to 2 nm. The barrier for holes changes by as much the other way. A barrier lies between the Fermi level and a band edge of bulk Si, and is negative where the Fermi level is in that band. La was also tried in place of Si or as an interstitial, with DFT only where the potential put that near the lowest. Sites that replace different atoms are compared at the chemical potentials that the crystals Si and TiSi₂ set.", "warnings": ["Some of these results are doubtful; see the notes after them."], "dopant_density_in_1e14_per_cm2": 1.69, "segregation_energy_eV": {"from the interior of C49-TiSi₂": {"r2SCAN": -3.61, "HSE06": -3.51}}, "electron_barrier_shift_eV": {"r2SCAN": -0.04, "HSE06": -0.04}, "lowest_site_at_the_interface": {"relaxed_in": "r2SCAN", "place": "the second atomic layer of C49-TiSi₂", "sort": "in place of Ti", "height_over_the_boundary_A": 1.1, "neighbours": "10 Si at 2.80 to 3.42 Å and 4 Ti at 3.37 to 3.69 Å", "replaces_atom": 101, "moved_off_that_site_A": 0.6, "largest_move_of_another_atom_A": 1.3}, "barriers_eV": {"r2SCAN": {"clean": {"for electrons": 0.4, "for holes": 0.38}, "doped": {"for electrons": 0.36, "for holes": 0.42}}, "HSE06": {"clean": {"for electrons": 0.53, "for holes": 0.62}, "doped": {"for electrons": 0.49, "for holes": 0.66}}}, "at_a_lower_density_in_r2SCAN": {"dopant_density_in_1e14_per_cm2": 0.84, "segregation_energy_eV": {"from the interior of C49-TiSi₂": -3.95}, "electron_barrier_shift_eV": 0.01, "neighbours_at_the_interface": "11 Si at 2.84 to 3.50 Å and 4 Ti at 3.41 to 3.74 Å"}, "sites": [{"relaxed_in": "r2SCAN", "place": "the second atomic layer of C49-TiSi₂", "sort": "in place of Ti", "height_over_the_boundary_A": 1.1, "neighbours": "10 Si at 2.80 to 3.42 Å and 4 Ti at 3.37 to 3.69 Å", "replaces_atom": 101, "moved_off_that_site_A": 0.6, "largest_move_of_another_atom_A": 1.3, "counts_as_the_interface": true, "energy_eV": {"r2SCAN": 0.0, "HSE06": 0.0}, "electron_barrier_shift_eV": {"r2SCAN": -0.04, "HSE06": -0.04}}, {"relaxed_in": "r2SCAN", "place": "the second atomic layer of C49-TiSi₂", "sort": "in place of Ti", "height_over_the_boundary_A": 1.2, "neighbours": "10 Si at 2.84 to 3.26 Å and 4 Ti at 3.37 to 3.73 Å", "replaces_atom": 121, "largest_move_of_another_atom_A": 1.3, "counts_as_the_interface": true, "energy_eV": {"r2SCAN": 0.2}, "electron_barrier_shift_eV": {"r2SCAN": -0.06}}, {"relaxed_in": "r2SCAN", "place": "the second atomic layer of C49-TiSi₂", "sort": "in place of Ti", "height_over_the_boundary_A": 1.3, "neighbours": "10 Si at 2.95 to 3.12 Å and 4 Ti at 3.54 to 3.56 Å", "replaces_atom": 121, "largest_move_of_another_atom_A": 0.7, "counts_as_the_interface": true, "energy_eV": {"r2SCAN": 0.52}, "electron_barrier_shift_eV": {"r2SCAN": 0.04}}, {"relaxed_in": "r2SCAN", "place": "the interior of C49-TiSi₂", "sort": "in place of Ti", "height_over_the_boundary_A": 8.6, "neighbours": "10 Si at 2.72 to 2.99 Å and 6 Ti at 3.41 to 3.52 Å", "replaces_atom": 127, "counts_as_the_interface": false, "energy_eV": {"r2SCAN": 3.61, "HSE06": 3.51}}], "change_in_an_electrons_potential_energy": {"about": "In r²SCAN, with the dopant on that lowest site: the median over the other atoms in slices of 4 Å, against the deep atoms of Si.", "height_over_the_boundary_A": [-29, -26, -23, -19, -14, -10, -6, -2, 3, 7, 10, 14, 17], "eV": [0.0, 0.0, 0.0, 0.0, 0.0, 0.0, 0.0, 0.02, 0.12, 0.05, 0.04, 0.04, 0.04]}, "structures": {"about": "Cartesian positions in Å, both relaxed in r²SCAN. The doped one has the lowest site at the interface, and began from PET-MAD's relaxed structure. Atoms count from 1.", "cell": [[7.6993, 0.0, 0.0], [0.0, 7.6993, 0.0], [0.0, 0.0, 61.1547]], "boundary_z": 37.22, "held_atoms": [1, 2, 9, 10, 17, 18, 25, 26, 33, 34, 35, 36, 37, 38, 39, 40, 141, 143, 144, 149, 151, 152, 157, 159, 160, 165, 167, 168, 173, 175, 176], "clean": ["Si 3.557 3.854 7.873", "Si 3.905 5.779 9.159", "Si 5.825 1.930 10.520", "Si 5.788 3.855 11.880", "Si 0.014 0.005 13.240", "Si 0.016 1.930 14.601", "Si 1.941 5.780 15.962", "Si 1.941 0.005 17.323", "Si 3.558 0.004 7.873", "Si 3.905 1.929 9.159", "Si 5.825 5.779 10.520", "Si 5.788 0.005 11.880", "Si 0.014 3.855 13.240", "Si 0.016 5.780 14.601", "Si 1.941 1.930 15.962", "Si 1.941 3.856 17.323", "Si 7.406 3.855 7.877", "Si 0.056 5.780 9.162", "Si 1.976 1.930 10.520", "Si 1.939 3.855 11.880", "Si 3.864 0.005 13.241", "Si 3.866 1.930 14.602", "Si 5.791 5.780 15.963", "Si 5.791 0.006 17.325", "Si 7.405 0.005 7.877", "Si 0.055 1.930 9.162", "Si 1.977 5.780 10.520", "Si 1.939 0.005 11.880", "Si 3.864 3.855 13.241", "Si 3.866 5.780 14.602", "Si 5.791 1.930 15.963", "Si 5.791 3.855 17.325", "H 2.084 3.853 7.670", "H 4.124 3.854 6.500", "H 2.085 0.004 7.669", "H 4.125 0.004 6.500", "H 0.270 3.855 6.503", "H 5.932 3.857 7.678", "H 5.931 0.006 7.679", "H 0.269 0.005 6.503", "Si 3.865 3.856 18.685", "Si 3.865 5.781 20.047", "Si 5.790 1.931 21.404", "Si 5.790 3.855 22.765", "Si 0.012 0.007 24.131", "Si 0.013 1.932 25.493", "Si 1.941 5.781 26.832", "Si 1.935 7.697 28.195", "Si 3.852 3.857 29.578", "Si 3.865 0.006 18.685", "Si 3.864 1.931 20.046", "Si 5.791 5.781 21.406", "Si 5.791 0.008 22.765", "Si 0.011 3.855 24.130", "Si 0.007 5.780 25.491", "Si 1.941 1.932 26.847", "Si 1.947 3.865 28.195", "Si 3.840 0.003 29.572", "Si 0.017 3.856 18.685", "Si 0.017 5.780 20.047", "Si 1.941 1.931 21.411", "Si 1.941 3.857 22.774", "Si 3.871 0.007 24.130", "Si 3.869 1.931 25.493", "Si 5.791 5.781 26.871", "Si 5.788 0.012 28.233", "Si 0.042 3.861 29.572", "Si 0.017 0.006 18.685", "Si 0.018 1.931 20.046", "Si 1.941 5.781 21.410", "Si 1.941 0.006 22.774", "Si 3.869 3.856 24.131", "Si 3.875 5.782 25.491", "Si 5.791 1.931 26.862", "Si 5.794 3.851 28.233", "Si 0.031 0.006 29.578", "Si 3.858 5.783 30.941", "Si 5.791 1.932 32.186", "Si 5.746 3.801 33.576", "Si 7.690 7.697 35.047", "Si 0.005 1.911 36.420", "Si 3.450 6.584 38.231", "Si 3.818 1.926 30.931", "Si 5.791 5.782 32.290", "Si 5.836 0.063 33.577", "Si 7.598 3.819 35.003", "Si 7.041 5.776 36.259", "Si 1.941 1.935 37.767", "Si 0.025 5.780 30.941", "Si 1.941 1.932 32.390", "Si 1.907 3.900 33.739", "Si 3.984 0.047 35.004", "Si 3.878 1.955 36.421", "Si 6.501 0.504 38.177", "Si 0.065 1.937 30.931", "Si 1.941 5.782 32.319", "Si 1.975 7.664 33.739", "Si 3.892 3.867 35.048", "Si 4.540 5.789 36.260", "Si 5.080 3.367 38.178", "Ti 1.166 7.320 38.961", "Ti 6.557 0.385 42.940", "Si 1.170 7.319 43.556", "Si 7.329 6.559 40.881", "Si 0.401 1.165 40.927", "Ti 4.208 1.212 38.957", "Ti 1.941 1.936 42.971", "Si 4.256 1.167 43.559", "Si 2.696 0.401 40.921", "Si 3.481 2.706 40.927", "Ti 2.716 4.250 38.961", "Ti 0.389 5.016 42.934", "Si 2.711 4.252 43.556", "Si 1.185 3.470 40.921", "Si 1.941 5.785 40.912", "Ti 7.373 2.658 38.957", "Ti 5.024 3.486 42.940", "Si 7.325 2.704 43.559", "Si 5.790 1.936 40.916", "Si 6.557 4.242 40.883", "Ti 5.791 5.785 38.748", "Ti 3.493 6.555 42.934", "Si 5.790 5.785 43.573", "Si 4.252 5.012 40.881", "Si 5.024 7.328 40.883", "Si 0.433 4.986 38.231", "Ti 2.710 0.396 45.803", "Si 0.400 1.162 45.160", "Ti 5.790 1.936 45.805", "Si 3.481 2.709 45.160", "Ti 4.252 5.016 45.806", "Si 1.941 5.785 45.165", "Ti 1.171 3.476 45.803", "Si 6.561 4.243 45.169", "Ti 7.329 6.555 45.806", "Si 5.020 7.327 45.169", "Ti 0.401 1.166 49.816", "Si 2.710 0.396 50.507", "Si 1.171 7.326 47.814", "Si 1.941 1.936 47.817", "Ti 4.250 1.166 52.649", "Si 1.941 1.936 52.151", "Si 2.711 0.397 54.654", "Si 3.480 2.706 54.655", "Ti 3.481 2.706 49.816", "Si 5.790 1.936 50.507", "Si 4.251 1.166 47.815", "Si 5.020 3.476 47.819", "Ti 7.330 2.706 52.649", "Si 5.020 3.476 52.151", "Si 5.790 1.936 54.654", "Si 6.560 4.246 54.655", "Ti 1.941 5.786 49.816", "Si 4.250 5.016 50.507", "Si 2.710 4.246 47.814", "Si 3.480 6.557 47.819", "Ti 5.790 5.786 52.649", "Si 3.481 6.556 52.150", "Si 4.250 5.016 54.654", "Si 5.020 7.326 54.655", "Ti 6.560 4.246 49.818", "Si 1.171 3.476 50.507", "Si 7.330 2.706 47.815", "Si 0.401 5.015 47.819", "Ti 2.710 4.246 52.649", "Si 0.401 5.016 52.150", "Si 1.171 3.476 54.654", "Si 1.941 5.786 54.655", "Ti 5.021 7.326 49.818", "Si 7.330 6.556 50.507", "Si 5.790 5.786 47.816", "Si 6.561 0.396 47.819", "Ti 1.171 7.326 52.649", "Si 6.560 0.396 52.151", "Si 7.330 6.556 54.654", "Si 0.401 1.166 54.655"], "doped": ["Si 3.557 3.854 7.408", "Si 3.905 5.779 8.694", "Si 5.830 1.925 10.055", "Si 5.814 3.848 11.415", "Si 0.046 -0.005 12.775", "Si 0.064 1.918 14.137", "Si 1.995 5.764 15.498", "Si 2.011 -0.012 16.859", "Si 3.558 0.004 7.408", "Si 3.905 1.929 8.694", "Si 5.830 5.774 10.055", "Si 5.814 -0.001 11.415", "Si 0.046 3.844 12.775", "Si 0.064 5.768 14.137", "Si 1.995 1.914 15.498", "Si 2.011 3.838 16.859", "Si 7.406 3.855 7.412", "Si 0.056 5.780 8.697", "Si 1.982 1.925 10.054", "Si 1.966 3.848 11.415", "Si 3.896 -0.005 12.776", "Si 3.914 1.918 14.137", "Si 5.844 5.764 15.499", "Si 5.861 -0.012 16.860", "Si 7.405 0.005 7.412", "Si 0.055 1.930 8.696", "Si 1.982 5.775 10.055", "Si 1.966 -0.001 11.415", "Si 3.896 3.844 12.776", "Si 3.914 5.768 14.137", "Si 5.844 1.914 15.499", "Si 5.861 3.837 16.860", "H 2.084 3.853 7.205", "H 4.124 3.854 6.035", "H 2.085 0.004 7.204", "H 4.125 0.004 6.035", "H 0.270 3.855 6.038", "H 5.932 3.857 7.213", "H 5.931 0.006 7.214", "H 0.269 0.005 6.037", "Si 3.941 3.834 18.222", "Si 3.957 5.757 19.583", "Si 5.888 1.904 20.941", "Si 5.904 3.826 22.302", "Si 0.133 -0.026 23.670", "Si 0.150 1.899 25.031", "Si 2.084 5.744 26.374", "Si 2.095 7.662 27.733", "Si 4.020 3.812 29.128", "Si 3.940 -0.016 18.221", "Si 3.956 1.907 19.583", "Si 5.888 5.754 20.943", "Si 5.906 -0.021 22.303", "Si 0.131 3.823 23.667", "Si 0.144 5.745 25.030", "Si 2.084 1.897 26.386", "Si 2.109 3.827 27.740", "Si 4.006 -0.037 29.109", "Si 0.092 3.834 18.221", "Si 0.109 5.757 19.582", "Si 2.038 1.904 20.948", "Si 2.055 3.828 22.310", "Si 3.989 -0.026 23.665", "Si 4.004 1.896 25.027", "Si 5.930 5.742 26.407", "Si 5.947 -0.029 27.769", "Si 0.195 3.813 29.098", "Si 0.092 -0.016 18.221", "Si 0.110 1.908 19.582", "Si 2.038 5.753 20.946", "Si 2.054 -0.024 22.309", "Si 3.989 3.823 23.667", "Si 4.010 5.749 25.027", "Si 5.930 1.890 26.395", "Si 5.944 3.807 27.763", "Si 0.196 -0.035 29.116", "Si 4.043 5.747 30.483", "Si 5.984 1.892 31.745", "Si 5.943 3.779 33.109", "Si 7.905 7.654 34.644", "Si 0.226 1.992 35.930", "Si 3.689 6.446 37.825", "Si 4.004 1.875 30.483", "Si 5.984 5.762 31.833", "Si 6.039 0.032 33.154", "Si 7.821 3.852 34.496", "Si 7.186 5.690 35.851", "Si 2.185 2.461 37.260", "Si 0.196 5.727 30.465", "Si 2.118 1.877 31.924", "Si 2.150 3.840 33.282", "Si 4.118 -0.087 34.470", "Si 3.997 1.794 35.861", "Si 5.959 1.514 37.123", "Si 0.239 1.899 30.467", "Si 2.114 5.706 31.835", "Si 2.120 7.584 33.237", "Si 4.131 3.820 34.615", "Si 4.723 5.775 35.824", "Si 4.967 3.435 38.407", "La 0.991 7.493 38.248", "Ti 6.515 0.401 42.937", "Si 1.126 7.333 43.565", "Si 7.272 6.575 40.874", "Si 0.340 1.183 40.916", "Ti 4.097 1.151 38.853", "Ti 1.893 1.940 42.946", "Si 4.206 1.169 43.556", "Si 2.639 0.400 40.861", "Si 3.412 2.705 40.912", "Ti 2.672 4.281 38.925", "Ti 0.360 5.033 42.951", "Si 2.665 4.253 43.551", "Si 1.121 3.496 40.903", "Si 1.873 5.807 40.875", "Ti 7.225 2.743 38.980", "Ti 4.971 3.478 42.954", "Si 7.286 2.712 43.556", "Si 5.717 1.933 40.913", "Si 6.513 4.250 40.965", "Ti 5.770 5.680 38.956", "Ti 3.425 6.569 42.928", "Si 5.741 5.792 43.551", "Si 4.200 5.021 40.922", "Si 4.964 7.328 40.865", "Si 0.360 4.793 37.887", "Ti 2.679 0.401 45.804", "Si 0.364 1.176 45.167", "Ti 5.758 1.941 45.805", "Si 3.445 2.713 45.161", "Ti 4.217 5.021 45.803", "Si 1.907 5.791 45.163", "Ti 1.138 3.481 45.804", "Si 6.525 4.254 45.160", "Ti 7.297 6.562 45.802", "Si 4.984 7.330 45.165", "Ti 0.387 1.168 49.816", "Si 2.699 0.397 50.504", "Si 1.147 7.330 47.813", "Si 1.917 1.940 47.818", "Ti 4.250 1.166 52.649", "Si 1.938 1.938 52.146", "Si 2.711 0.397 54.654", "Si 3.480 2.706 54.655", "Ti 3.466 2.708 49.816", "Si 5.779 1.937 50.505", "Si 4.227 1.170 47.813", "Si 4.997 3.480 47.818", "Ti 7.330 2.706 52.649", "Si 5.018 3.478 52.150", "Si 5.790 1.936 54.654", "Si 6.560 4.246 54.655", "Ti 1.926 5.788 49.815", "Si 4.239 5.017 50.505", "Si 2.688 4.249 47.813", "Si 3.457 6.559 47.819", "Ti 5.790 5.786 52.649", "Si 3.479 6.557 52.148", "Si 4.250 5.016 54.654", "Si 5.020 7.326 54.655", "Ti 6.545 4.249 49.815", "Si 1.159 3.478 50.504", "Si 7.307 2.709 47.812", "Si 0.378 5.019 47.819", "Ti 2.710 4.246 52.649", "Si 0.398 5.017 52.149", "Si 1.171 3.476 54.654", "Si 1.941 5.786 54.655", "Ti 5.006 7.328 49.815", "Si 7.319 6.556 50.505", "Si 5.768 5.789 47.812", "Si 6.536 0.401 47.820", "Ti 1.171 7.326 52.649", "Si 6.558 0.398 52.148", "Si 7.330 6.556 54.654", "Si 0.401 1.166 54.655"]}, "notes_on_the_results": {"warnings": ["In r²SCAN the fit leaves C49-TiSi₂ under a mean pressure of 8.3 GPa, which can move a misfitting dopant's energy there by tenths of an eV from a relaxed film's.", "In r²SCAN the segregation energy from C49-TiSi₂ changes by −0.34 eV at the lower density, so the main value isn't a lone dopant's."]}, "run_times": ["r²SCAN relaxation in our DFT code, 27 runs (176 to 352 atoms): 179 to 695 s each on 16 vCPUs (AMD EPYC).", "search of the dopant's sites with the learned potential PET-MAD (176 atoms): 889 s on 16 vCPUs (AMD EPYC).", "r²SCAN single point in our DFT code, 14 runs (2 to 352 atoms): 3 to 518 s each on 16 vCPUs (AMD EPYC, Intel Xeon).", "HSE06 single point in our DFT code, 3 runs (176 atoms): 288 to 773 s each on 60 vCPUs (AMD EPYC, Intel Xeon).", "HSE06 single point in our DFT code, 3 runs (176 atoms): 326 to 357 s each on 32 vCPUs (AMD EPYC).", "r²SCAN single point in our DFT code, 2 runs (352 atoms): 347 to 366 s each on 32 vCPUs (AMD EPYC).", "r²SCAN band edges of a bulk crystal in our DFT code, 2 runs (2 atoms): 5 s each on 16 vCPUs (AMD EPYC).", "HSE06 band edges of a bulk crystal in our DFT code (2 atoms): 7 s on 16 vCPUs (AMD EPYC)."]}